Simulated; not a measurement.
{"formula": "Sc5IrAu4", "space_group": "P4/mmm", "property": "Mössbauer parameters", "of": {"nucleus": "197Au"}, "method": {"name": "r²SCAN", "program": "dft", "known_error": "Those of linear gold(I) were 11 to 38% too small, and those of square-planar gold(III) up to 1.9 mm/s off, most of all where the measured one is near zero."}, "notes": ["Spin–orbit coupling is left out, which can move the gradients at and beside Ir and Au. In our tests it moved some heavy elements' by next to nothing, and Bi's in Bi₂Se₃ by over half.", "The line was fitted to shifts from −1.47 to +2.45 mm/s, so one outside that range may be further off."], "caution": "Some of these results are doubtful; see the notes after them.", "structure": {"cell": {"a": 3.32, "c": 17.054}, "sites": [["Sc", "1a", 0, 0, 0], ["Sc", "2g", 0, 0, 0.2042], ["Sc", "2g", 0, 0, 0.4085], ["Ir", "1d", 0.5, 0.5, 0.5], ["Au", "2h", 0.5, 0.5, 0.1005], ["Au", "2h", 0.5, 0.5, 0.3056]], "relaxed_in": "r²SCAN", "starting_structure": "a calculated one from the Alexandria database"}, "values": {"sites": {"Au1": {"isomer_shift_mm_per_s": null, "quadrupole_splitting_mm_per_s": -0.15, "Vzz_1e21_V_per_m2": -1.42, "asymmetry": 0, "Vzz_axis": "along c"}, "Au2": {"isomer_shift_mm_per_s": null, "quadrupole_splitting_mm_per_s": -0.16, "Vzz_1e21_V_per_m2": -1.47, "asymmetry": 0, "Vzz_axis": "along c"}}}, "ground_state": {"method": "r²SCAN", "program": "dft", "energy_above_hull_meV_per_atom": 15, "magnetic_order": "none"}, "notes_on_the_results": {"notes": ["The parameters are for atoms at rest. Velocities are for the γ ray of 77.3 keV. The splitting has the sign of eQVzz, for the ground level's tabulated quadrupole moment Q of +547 mb (Stone, IAEA, INDC(NDS)-0833, 2021). A site's number counts its element's sites in the structure's order.", "At Au1 the isomer shift comes out as +5.74 mm/s.", "At Au2 the isomer shift comes out as +5.66 mm/s.", "At Au2, a coarser mesh of k-points changes the quadrupole splitting by 0.02 mm/s.", "By Löwdin's projections in the DFT code, Au1's d orbitals hold 9.60 electrons, and dxy + dx²−y² − (dxz + dyz)/2 − dz² is +0.01, with z along the axis of Vzz; Au2's d orbitals hold 9.60 electrons, and dxy + dx²−y² − (dxz + dyz)/2 − dz² is +0.01, with z along the axis of Vzz. These counts move charge from anions to cations, so they compare only between sites with like neighbours, and to about 0.03 electron. A positive imbalance makes Vzz more positive, but uneven p orbitals, which aren't counted, often outweigh it.", "The isomer shift is against a source in Pt, from the density at the nucleus by a straight line that is fitted to the measured shifts of 12 sites. It misses those by nearly a fifth of their range, so the shift isn't given as a value."]}, "run_times": {"this_property": ["r²SCAN single point with electric field gradients (10 atoms, 2,166 k-points): 66 s on 4 vCPUs (Intel Xeon).", "r²SCAN single point with electric field gradients on a coarser k-mesh as a check (10 atoms, 1,024 k-points): 44 s on 4 vCPUs (Intel Xeon).", "r²SCAN single point (10 atoms, 484 k-points): 25 s on 4 vCPUs (AMD EPYC).", "Together these used 9.0 vCPU-minutes."]}}